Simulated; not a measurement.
{"formula": "Ca2La5Si2", "space_group": "Cmce", "property": "electric field gradients and quadrupole couplings", "method": {"name": "r²SCAN", "program": "dft", "known_error": "In our tests on 74 crystals, none a known magnet or with a U, 83 quadrupole couplings lay typically 10% from the measured ones, but small ones can be far off, and in four salts with nearly degenerate d orbitals Fe's Mössbauer splittings were mostly 1.6 to 3 times too large."}, "notes": ["The gradients are for atoms at rest. Vzz is the tensor's principal value of largest size. A coupling is the size of eQVzz/h, for the isotope's tabulated quadrupole moment Q (Stone, IAEA, INDC(NDS)-0833, 2021). A site's number counts its element's sites in the structure's order.", "The remaining notes are on the crystal's structure and ground state.", "r²SCAN can give a metal moments that are too large, or that the real one lacks, and can choose the wrong order."], "caution": "Some of these results are doubtful; see the notes after them.", "structure": {"cell": {"a": 20.781, "b": 7.86, "c": 7.855}, "sites": [["Ca", "8d", 0.2326, 0, 0], ["La", "4a", 0, 0, 0], ["La", "16g", 0.1023, 0.1821, 0.3201], ["Si", "8f", 0, 0.1107, 0.6119]], "relaxed_in": "r²SCAN", "starting_structure": "a calculated one from the Alexandria database"}, "values": {"sites": {"Ca": {"Vzz_1e21_V_per_m2": -0.94, "asymmetry": 0.71, "isotope": "43Ca", "quadrupole_coupling_size_MHz": 0.925, "highest_NQR_line_MHz": 0.188}, "La1": {"Vzz_1e21_V_per_m2": 19.7, "asymmetry": 0.04, "Vzz_axis": "along a", "isotope": "139La", "quadrupole_coupling_size_MHz": 98.2, "highest_NQR_line_MHz": 21.0}, "La2": {"Vzz_1e21_V_per_m2": -9.32, "asymmetry": 0.88, "isotope": "139La", "quadrupole_coupling_size_MHz": 46.4, "highest_NQR_line_MHz": 9.11}, "Si": {"Vzz_1e21_V_per_m2": 2.07, "asymmetry": 0.55}}}, "ground_state": {"method": "r²SCAN", "program": "dft", "energy_above_hull_meV_per_atom": 82, "magnetic_order": "antiferromagnetic", "kind_of_order_is_decided_in_this_method": false}, "notes_on_the_results": {"notes": ["At Ca and Si, a coarser mesh of k-points may change the gradient by up to a quarter, or by 0.04 × 10²¹ V/m² where it is small.", "The gradients are those of the magnetic state, whose order, uneven filling of the orbitals or slight distortion can give a site a gradient or an asymmetry that the structure's symmetry forbids. Where it makes a site's atoms differ, the largest is given. Vzz runs from −9.32 to −7.70 at La2 and from −0.94 to +0.88 at Ca. An NQR line leaves out the hyperfine field of that order, which would split it.", "Where the asymmetry is near 1, Vzz's sign and axis say little.", "The remaining notes are on the crystal's structure and ground state.", "The magnetic order is undecided, since the lowest states are too close to rank with confidence.", "In its magnetic order, a distortion shifts atoms by up to 0.03 Å, which is averaged out in the structure that is given."]}, "run_times": {"this_property": ["r²SCAN single point with electric field gradients, with its SCF unconverged, 4 runs (36 atoms, spin-polarised): from 11 min (48 k-points) to 57 min (96 k-points) on 16 vCPUs (Intel Xeon), summing to 2.1 h.", "r²SCAN single point with electric field gradients, 2 runs (36 atoms, spin-polarised): 9.7 min (48 k-points) and 21 min (96 k-points) on 32 vCPUs.", "Together these used 50 vCPU-hours."]}}